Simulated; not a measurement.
{"formula": "K4ZnW3O12", "space_group": "P-1", "property": "orbital make-up of the electronic states", "method": {"name": "r²SCAN, with Löwdin's projections of the states", "program": "our DFT code", "known_error": "In our tests on 61 crystals, our DFT code and VASP agreed within 0.05 eV on a centre and 1 point on a share nine times in ten, but another choice of orbitals often changes a share by 10 to 60% of itself, and typically moves a centre by 0.1 eV, or by 0.3 for an early metal's d and 0.7 for a metal's p."}, "notes": ["Our DFT code projects the states on free atoms' orbitals, made orthogonal by Löwdin's method, and our own script averages over energy, so counts and shares are approximate.", "A shell's centre is the mean energy of the middle 80% of its filled states, over all its element's atoms, and its marks are the means around their 10% and 90% points. Its count includes its share of the bonds, so a formally empty shell has one too.", "What a shell has below the lowest energy that is counted, as in the 2s bands of N, O and F, is left out, so its count can be short.", "In our tests against measurement (in arXiv:1505.05245 and arXiv:2007.11150), r²SCAN put the d states of Zn and Cd 1.6 to 3.2 eV too high.", "Energies are from the valence-band top, and states are counted down to −12 eV, or −17 for K 3p and Zn 3d. A shell may have gaps between its marks, so its centre is a mean and needn't be a level. Weight in a distant band can pull a mark far out, and the centre too.", "The shares of the highest filled and the lowest empty state are means over any states that are degenerate with them. Those within 0.3 eV can differ, since a flatter band nearby can outweigh that state.", "The rest of the states lies in shells that aren't named, such as most elements' outer s, or in no orbital, as between the atoms. Most metals' empty p shells aren't projected on, so their neighbours' counts and shares take in part of that weight.", "These states are calculated without spin–orbit coupling, which would split W 5d.", "The remaining notes are on the crystal's structure and ground state.", "In a wide-gap oxide of Ti, V, Nb, Ta, Mo or W, the gap in r²SCAN is typically 0 to 15% below the measured edge of absorption, by our tests."], "structure": {"cell": {"a": 7.864, "b": 9.845, "c": 10.036, "alpha": 94.66, "beta": 106.29, "gamma": 105.76}, "sites": [["K", "1a", 0, 0, 0], ["K", "1d", 0.5, 0, 0], ["K", "2i", 0.1385, 0.8842, 0.5662], ["K", "2i", 0.2479, 0.4744, 0.5311], ["K", "2i", 0.2898, 0.7793, 0.2412], ["Zn", "2i", 0.3352, 0.4452, 0.1347], ["W", "2i", 0.1109, 0.6059, 0.8485], ["W", "2i", 0.2686, 0.2677, 0.8224], ["W", "2i", 0.3789, 0.1869, 0.363], ["O", "2i", 0.0561, 0.2699, 0.703], ["O", "2i", 0.0951, 0.6279, 0.6726], ["O", "2i", 0.1147, 0.4991, 0.1496], ["O", "2i", 0.1775, 0.7773, 0.9516], ["O", "2i", 0.2074, 0.1315, 0.4462], ["O", "2i", 0.2649, 0.271, 1.0027], ["O", "2i", 0.2845, 0.5203, 0.9135], ["O", "2i", 0.2832, 0.094, 0.7868], ["O", "2i", 0.3363, 0.0559, 0.2151], ["O", "2i", 0.3779, 0.36, 0.3156], ["O", "2i", 0.3989, 0.788, 0.5145], ["O", "2i", 0.4663, 0.3777, 0.7805]], "relaxed_in": "r²SCAN", "starting_structure": "a measured one from the Crystallography Open Database"}, "values": {"filled_shells": {"K 3p": {"electrons_per_atom": 6.0, "centre_eV": -10.99, "lower_mark_eV": -11.4, "upper_mark_eV": -10.6}, "Zn 3d": {"electrons_per_atom": 9.9, "centre_eV": -3.77, "lower_mark_eV": -4.8, "upper_mark_eV": -1.4}, "W 5d": {"electrons_per_atom": 3.2, "centre_eV": -3.34, "lower_mark_eV": -4.5, "upper_mark_eV": -2.6}, "O 2p": {"electrons_per_atom": 4.9, "centre_eV": -1.84, "lower_mark_eV": -4.0, "upper_mark_eV": -0.4}}, "shares_within_0.3_eV_of_the_valence_band_top_percent": {"O 2p": 90, "Zn 3d": 7, "W 5d": 1, "the rest": 2}, "shares_within_0.3_eV_of_the_conduction_band_bottom_percent": {"W 5d": 54, "O 2p": 29, "the rest": 17}, "shares_of_the_highest_filled_state_percent": {"O 2p": 86, "Zn 3d": 11, "W 5d": 1, "the rest": 2}, "shares_of_the_lowest_empty_state_percent": {"W 5d": 57, "O 2p": 27, "the rest": 17}}, "ground_state": {"method": "r²SCAN", "program": "our DFT code", "energy_above_hull_meV_per_atom": 7, "magnetic_order": "none"}, "notes_on_the_results": {"notes": ["The highest energy at which K 3p holds most of the states is −10.52 eV, and the next band begins 5.10 eV above that."]}, "run_times": {"this_property": ["Our DFT code, r²SCAN single point with density of states (40 atoms, 36 k-points, 288-point k-mesh for the density of states): 3.0 min on 16 vCPUs (Intel Xeon)."]}}